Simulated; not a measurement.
{"formula": "AlTe2", "space_group": "C2/m", "property": "band gap under pressure", "method": {"name": "r²SCAN+rVV10, from cells of slightly less and more volume with the shape and atoms relaxed, at 0 K", "program": "dft", "known_error": "In our tests of r²SCAN on nine mostly stiff crystals without moments, the gap's dE/d ln V was on average 1.0 eV from the measured one and its dE/dP 7 meV per GPa, though a soft crystal's error per GPa can be many times that."}, "notes": ["Its molecules, chains or layers are only weakly bound to one another, so the modulus, and any slope per GPa, is rough.", "The slopes leave out spin–orbit coupling, which can change them."], "caution": "Some of these results are doubtful; see the notes after them.", "structure": {"cell": {"a": 12.864, "b": 3.939, "c": 8.953, "beta": 126.19}, "sites": [["Al", "4i", 0.1095, 0, 0.3616], ["Te", "4i", 0.3205, 0, 0.3749], ["Te", "4i", 0.5492, 0, 0.8961]], "relaxed_in": "r²SCAN+rVV10", "starting_structure": "a calculated one from the Alexandria database"}, "values": {"gap_slope_with_pressure_meV_per_GPa": -117, "gap_slope_with_log_volume_eV": 1.74, "least_direct_gap_slope_with_log_volume_eV": 0.72, "hydrostatic_bulk_modulus_GPa": 14.9}, "ground_state": {"method": "r²SCAN+rVV10", "program": "dft", "energy_above_hull_meV_per_atom": 99, "band_gap_eV": 0.5, "band_gap_with_spin_orbit_eV": 0.53, "magnetic_order": "none"}, "notes_on_the_results": {"notes": ["With 2% less and more volume (steps of 0.02 in ln V), and the shape and atoms relaxed, the pressure changes by +0.35 and −0.25 GPa, which is a bulk modulus of 14.9 GPa. Each 1% of volume changes a by 0.64%, b by 0.09% and c by 0.39%, and the angles too.", "The r²SCAN+rVV10 gap changes by −31 meV when squeezed and by +38 meV when stretched, so dE/d ln V is 1.74 eV and dE/dP is −116.8 meV per GPa.", "The least direct gap changes by −11 meV when squeezed and by +18 meV when stretched, so its dE/d ln V is 0.72 eV and its dE/dP is −48.7 meV per GPa. The two sides differ, so that slope is rough.", "In this method a strain lowers the structure's energy, so it is mechanically unstable, and these results are for it with its symmetry kept.", "A slope of under 1 eV in the volume is within the method's error, so even its sign is unsure.", "The remaining notes are on the crystal's structure and ground state.", "The crystal's relaxation moved far from the starting structure.", "In r²SCAN+rVV10, a gap as narrow as this crystal's is often half the real one, or less."]}, "run_times": {"this_property": ["r²SCAN+rVV10 relaxation in a fixed cell, 9 runs (6 atoms, 240 k-points): from 6 s (1 step) to 23 s (5 steps) on 16 vCPUs (Intel Xeon), summing to 2.0 min.", "r²SCAN+rVV10 single point with band energies, 3 runs (6 atoms, 135 k-points, bands at 66 k-points): 18 s each on 4 vCPUs (Intel Xeon), summing to 54 s.", "Together these used 36 vCPU-minutes."]}}